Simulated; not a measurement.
{"formula": "MgAg5In2", "space_group": "I4/mmm", "property": "electric field gradients and quadrupole couplings", "method": {"name": "r²SCAN", "program": "dft", "known_error": "In our tests on 74 crystals, 83 quadrupole couplings of various elements lay typically 10% from the measured ones, and within 25% four times in five, though small ones can be far off."}, "notes": ["The gradients are for atoms at rest. Vzz is the tensor's principal value of largest size. A coupling is the size of eQVzz/h, for the isotope's tabulated quadrupole moment Q (Stone, IAEA, INDC(NDS)-0833, 2021). A site's number counts its element's sites in the structure's order.", "Spin–orbit coupling is left out, which can move the gradients at and beside In. In our tests it moved some heavy elements' by next to nothing, and Bi's in Bi₂Se₃ by over half."], "caution": "Some of these results are doubtful; see the notes after them.", "values": {"sites": {"Mg": {"Vzz_1e21_V_per_m2": -0.14, "asymmetry": 0.0, "isotope": "25Mg", "quadrupole_coupling_size_MHz": 0.678, "highest_NQR_line_MHz": 0.203}, "Ag1": {"Vzz_1e21_V_per_m2": -2.05, "asymmetry": 0.0}, "Ag2": {"Vzz_1e21_V_per_m2": 2.93, "asymmetry": 0.85}, "In": {"Vzz_1e21_V_per_m2": -4.62, "asymmetry": 0.78, "Vzz_axis": "at right angles to c (towards a neighbouring Mg)", "isotope": "115In", "quadrupole_coupling_size_MHz": 86.3, "highest_NQR_line_MHz": 13.7}}}, "structure": {"cell": {"a": 6.281, "c": 7.562}, "sites": [["Mg", "2a", 0, 0, 0], ["Ag", "2b", 0, 0, 0.5], ["Ag", "8f", 0.25, 0.25, 0.25], ["In", "4c", 0, 0.5, 0]], "relaxed_in": "r²SCAN", "starting_structure": "a calculated one from the Alexandria database"}, "ground_state": {"method": "r²SCAN", "program": "dft", "energy_above_hull_meV_per_atom": 27, "magnetic_order": "none"}, "notes_on_the_results": {"notes": ["By Löwdin's projections, In's p orbital along the axis of Vzz holds 1.06 electrons, and the two across it 0.88 each on average. These counts move charge from anions to cations, so they compare only between sites with like neighbours, and to about 0.03 electron. In our tests an imbalance of under 0.2 electron followed the gradient poorly.", "At Mg, Ag1 and Ag2, a coarser mesh of k-points may change the gradient by up to a quarter, or by 0.04 × 10²¹ V/m² where it is small.", "Where the asymmetry is near 1, Vzz's sign and axis say little."]}, "run_times": {"this_property": ["r²SCAN single point with electric field gradients (8 atoms, 14×14×14 k-mesh): 14 s on 16 vCPUs (AMD EPYC).", "r²SCAN single point with electric field gradients (8 atoms, 11×11×11 k-mesh): 22 s on 4 vCPUs (AMD EPYC).", "r²SCAN single point (8 atoms, 576 k-points): 22 s on 4 vCPUs (AMD EPYC).", "Together these used 6.7 vCPU-minutes."]}}